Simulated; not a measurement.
{"formula": "ScRh3", "space_group": "Pm-3m", "property": "the formation energy and the cohesive energy", "method": {"name": "the RPA on formation and cohesion, starting from the crystal as relaxed in r²SCAN", "program": "VASP 6.6.1", "as_run": ["VASP calculated the energy by the RPA, with exact exchange, on r²SCAN's orbitals, for the structure that r²SCAN relaxed, and moved no atom."], "by_quantity": ["formation energy, cohesive energy: RPA"], "in_general": "Exact exchange plus correlation in the random-phase approximation (RPA), on r²SCAN's orbitals, for the relaxed crystal, its elements and most free atoms, without vibrations. It takes metals and magnets. In our tests it missed 41 measured formation enthalpies by 0.05 eV per atom on average, and r²SCAN by 0.07. Twelve light insulators' cohesive energies were 0.1 to 0.4 eV per atom below the measurements in Goldzak et al. (2022). VASP gives the exchange and correlation energies. In a second check, our DFT code repeats them for the crystal and most elements, but no free atom. Our own scripts combine and extrapolate runs with several cutoffs, k-meshes, boxes and frozen cores.", "caveats": ["The error is judged from the changes with the k-mesh and from tests against a second program. The cohesive energy's error also has an allowance for the free atoms, which is largest, and partly a guess, for an open d shell. Both errors leave out the RPA's own error.", "The RPA's orbitals, r²SCAN's and not PBEsol's, were chosen here partly because they matched measured energies and volumes slightly better, in tests that may have included this crystal."]}, "notes": ["VASP calculated the energy by the RPA, with exact exchange, on r²SCAN's orbitals, for the structure that r²SCAN relaxed, and moved no atom.", "The error is judged from the changes with the k-mesh and from tests against a second program. The cohesive energy's error also has an allowance for the free atoms, which is largest, and partly a guess, for an open d shell. Both errors leave out the RPA's own error. Between two forms of one formula the elements cancel, which usually leaves an error of 0.01 to 0.025 eV per atom. The calculations went as far as 125 k-points for ScRh₃."], "values": {"formation_energy_by_the_RPA_in_eV_per_atom": -0.6, "cohesive_energy_by_the_RPA_in_eV_per_atom": 5.82}, "structure": {"cell": {"a": 3.896}, "sites": [["Sc", "1a", 0, 0, 0], ["Rh", "3c", 0, 0.5, 0.5]], "relaxed_in": "r²SCAN", "starting_structure": "a measured one from the Crystallography Open Database"}, "notes_on_the_results": {"notes": ["Formation energy by the RPA: −0.60 ± 0.03 eV per atom, from hcp Sc (space group P6_3/mmc) and fcc Rh (space group Fm-3m), whose energies were found beforehand. Solid Sc and Rh are as r²SCAN+rVV10 relaxed them.", "r²SCAN itself gives a formation energy of −0.646 eV per atom. From the RPA's forms of the elements, without the false moments that it gives metallic Sc, it would give about −0.66.", "Cohesive energy by the RPA: 5.82 ± 0.21 eV per atom, from free atoms, without zero-point motion. For comparison, it gives 3.9 ± 0.3 for hcp Sc and 5.7 ± 0.3 for fcc Rh, in eV per atom.", "r²SCAN itself gives a cohesive energy of 5.73 eV per atom. On the same structure as the RPA, exact exchange alone gives −0.6 eV per atom, so that without correlation the crystal wouldn't be bound."], "on_the_method": {"uncertainty_of_the_calculation": {"formation energy": "0.03 eV per atom", "cohesive energy": "0.21 eV per atom"}}}, "run_times": {"this_calculation": ["Choice of k-meshes: 3 s on 4 vCPUs (AMD EPYC).", "VASP, r²SCAN ground state (4 atoms, 18×18×18 k-mesh): 88 s on 16 vCPUs (Intel Xeon).", "VASP, RPA@r²SCAN total energy with its ground state (4 atoms, 3×3×3 k-mesh, 460 eV cutoff, all bands, 307 eV response cutoff): 5.3 min on 32 vCPUs (Intel Xeon).", "VASP, RPA@r²SCAN total energy at reduced cutoffs with its ground state, 2 runs (4 atoms, 380 eV cutoff, bands to 220 eV, 150 eV response cutoff): 78 s (3×3×3 k-mesh) and 4.1 min (4×4×4 k-mesh) on 16 vCPUs.", "VASP, RPA@r²SCAN total energy at reduced cutoffs with its ground state (4 atoms, 5×5×5 k-mesh, 380 eV cutoff, bands to 220 eV, 150 eV response cutoff): 6.5 min on 32 vCPUs (AMD EPYC).", "Together these used 8.1 vCPU-hours."]}}